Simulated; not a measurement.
{"series": "Loss of X from MgCpX as a radical, in the gas", "what_changes": "the ligand X", "about": "These values are gathered from the members' own records, and the series may have further members that aren't given here. A pair of members is compared in the methods that have both. The methods disagree on it if two put it in opposite orders, each by more than any stated margin, and it's otherwise too close to tell if one is within that margin. Signs are counted likewise. A percentage is null where the mean size is within the margin. Agreement between methods doesn't show that they're right.", "quantities": [{"quantity": "the reaction's enthalpy at 298 K, in kJ/mol", "methods_and_checks": ["Single points, in Gaussian bases, on PBE0-D3(BJ) structures, with shared vibrational and spin–orbit terms. CCSD(T) is in a triple-zeta basis, with MP2's correction to quadruple zeta. A member may never have been made. The check that follows covers only the members that are marked as within it. On 36 measured main-group bond enthalpies (nearly all to H, halogens or alkyls, and none of them to Ga or In), ωB97M-V is off by a mean of 10 kJ/mol (3.1%), and passes the marks that were set beforehand."], "members": [{"member": "MgCp2 (X = Cp)", "ωB97M-V": 348.6, "PBE0-D3(BJ)": 328.9, "r²SCAN-D4": 326.4, "ωB97M(2)": 335.1, "CCSD(T)": 343.6}, {"member": "MgCpH (X = H)", "ωB97M-V": 309.3, "PBE0-D3(BJ)": 280.7, "r²SCAN-D4": 285.6, "ωB97M(2)": 289.7, "CCSD(T)": 297.8}, {"member": "MgCpMe (X = Me)", "ωB97M-V": 283.8, "PBE0-D3(BJ)": 258.6, "r²SCAN-D4": 246.2, "ωB97M(2)": 266.3, "CCSD(T)": 270.1}, {"member": "MgCpEt (X = Et)", "ωB97M-V": 250.7, "PBE0-D3(BJ)": 224.6, "r²SCAN-D4": 210.8, "ωB97M(2)": 235.7, "CCSD(T)": 241.4}, {"member": "MgCp(nPr) (X = nPr, propyl)", "ωB97M-V": 257.4, "PBE0-D3(BJ)": 231.5, "r²SCAN-D4": 218.0, "ωB97M(2)": 242.2, "CCSD(T)": 248.1}, {"member": "MgCp(iPr) (X = iPr, isopropyl)", "ωB97M-V": 227.4, "PBE0-D3(BJ)": 200.3, "r²SCAN-D4": 185.9, "ωB97M(2)": 214.5, "CCSD(T)": 221.7}, {"member": "MgCp(iBu) (X = iBu, isobutyl)", "ωB97M-V": 265.8, "PBE0-D3(BJ)": 239.6, "r²SCAN-D4": 226.5, "ωB97M(2)": 250.2, "CCSD(T)": 255.7}, {"member": "MgCp(tBu) (X = tBu, tert-butyl)", "ωB97M-V": 215.3, "PBE0-D3(BJ)": 186.3, "r²SCAN-D4": 172.1, "ωB97M(2)": 204.1, "CCSD(T)": 212.1}, {"member": "MgCp(CF3) (X = CF3, trifluoromethyl)", "ωB97M-V": 304.7, "PBE0-D3(BJ)": 266.9, "r²SCAN-D4": 260.5, "ωB97M(2)": 282.7, "CCSD(T)": 289.4}, {"member": "MgCp(vinyl) (X = vinyl, vinyl)", "ωB97M-V": 313.2, "PBE0-D3(BJ)": 286.6, "r²SCAN-D4": 274.2, "ωB97M(2)": 297.8, "CCSD(T)": 303.0}, {"member": "MgCpPh (X = Ph)", "ωB97M-V": 320.4, "PBE0-D3(BJ)": 292.3, "r²SCAN-D4": 277.9, "ωB97M(2)": 306.5, "CCSD(T)": 311.1}, {"member": "MgCp(SiH3) (X = SiH3, silyl)", "ωB97M-V": 268.3, "PBE0-D3(BJ)": 249.5, "r²SCAN-D4": 237.8, "ωB97M(2)": 249.5, "CCSD(T)": 257.3}, {"member": "MgCp(SiMe3) (X = SiMe3, trimethylsilyl)", "ωB97M-V": 252.4, "PBE0-D3(BJ)": 229.0, "r²SCAN-D4": 215.9, "ωB97M(2)": 234.0, "CCSD(T)": 243.5}, {"member": "MgCpF (X = F)", "ωB97M-V": 594.7, "PBE0-D3(BJ)": 567.1, "r²SCAN-D4": 579.6, "ωB97M(2)": 574.4, "CCSD(T)": 590.4}, {"member": "MgCpCl (X = Cl)", "ωB97M-V": 483.7, "PBE0-D3(BJ)": 463.0, "r²SCAN-D4": 469.6, "ωB97M(2)": 461.0, "CCSD(T)": 468.9}, {"member": "MgCpBr (X = Br)", "ωB97M-V": 416.0, "PBE0-D3(BJ)": 405.9, "r²SCAN-D4": 412.0, "ωB97M(2)": 406.0, "CCSD(T)": 412.9}, {"member": "MgCpI (X = I)", "ωB97M-V": 342.7, "PBE0-D3(BJ)": 336.2, "r²SCAN-D4": 336.6, "ωB97M(2)": 335.8, "CCSD(T)": 341.6}, {"member": "MgCp(NCO) (X = NCO, isocyanato)", "ωB97M-V": 478.1, "PBE0-D3(BJ)": 459.1, "r²SCAN-D4": 456.0, "ωB97M(2)": 464.8, "CCSD(T)": 473.3}, {"member": "MgCp(NH2) (X = NH2, amido)", "ωB97M-V": 358.5, "PBE0-D3(BJ)": 330.5, "r²SCAN-D4": 327.1, "ωB97M(2)": 341.8, "CCSD(T)": 349.1}, {"member": "MgCp(NHMe) (X = NHMe, methylamido)", "ωB97M-V": 315.1, "PBE0-D3(BJ)": 287.5, "r²SCAN-D4": 281.3, "ωB97M(2)": 300.8, "CCSD(T)": 311.1}, {"member": "MgCp(NHtBu) (X = NHtBu, tert-butylamido)", "ωB97M-V": 331.2, "PBE0-D3(BJ)": 303.3, "r²SCAN-D4": 297.9, "ωB97M(2)": 316.6, "CCSD(T)": 327.3}, {"member": "MgCp(NMe2) (X = NMe2, dimethylamido)", "ωB97M-V": 287.8, "PBE0-D3(BJ)": 261.3, "r²SCAN-D4": 253.6, "ωB97M(2)": 274.9, "CCSD(T)": 286.6}, {"member": "MgCp(NEtMe) (X = NEtMe, ethylmethylamido)", "ωB97M-V": 295.3, "PBE0-D3(BJ)": 269.4, "r²SCAN-D4": 262.2, "ωB97M(2)": 282.0, "CCSD(T)": 294.1}, {"member": "MgCp(NEt2) (X = NEt2, diethylamido)", "ωB97M-V": 301.9, "PBE0-D3(BJ)": 276.2, "r²SCAN-D4": 269.2, "ωB97M(2)": 288.1, "CCSD(T)": 300.5}, {"member": "MgCp(NiPr2) (X = NiPr2, diisopropylamido)", "ωB97M-V": 306.9, "PBE0-D3(BJ)": 280.5, "r²SCAN-D4": 272.5, "ωB97M(2)": 292.0, "CCSD(T)": 304.0}, {"member": "MgCp(hmds) (X = hmds, bis(trimethylsilyl)amido)", "ωB97M-V": 408.1, "PBE0-D3(BJ)": 381.9, "r²SCAN-D4": 373.5, "ωB97M(2)": 394.3, "CCSD(T)": 408.3}, {"member": "MgCp(OH) (X = OH, hydroxo)", "ωB97M-V": 459.4, "PBE0-D3(BJ)": 430.9, "r²SCAN-D4": 436.6, "ωB97M(2)": 442.9, "CCSD(T)": 455.6}, {"member": "MgCp(OMe) (X = OMe, methoxo)", "ωB97M-V": 395.6, "PBE0-D3(BJ)": 365.7, "r²SCAN-D4": 367.1, "ωB97M(2)": 382.0, "CCSD(T)": 400.7}, {"member": "MgCp(OEt) (X = OEt, ethoxo)", "ωB97M-V": 396.5, "PBE0-D3(BJ)": 366.5, "r²SCAN-D4": 367.8, "ωB97M(2)": 383.8, "CCSD(T)": 403.3}, {"member": "MgCp(OiPr) (X = OiPr, isopropoxo)", "ωB97M-V": 405.6, "PBE0-D3(BJ)": 375.7, "r²SCAN-D4": 376.6, "ωB97M(2)": 391.8, "CCSD(T)": 410.5}, {"member": "MgCp(OtBu) (X = OtBu, tert-butoxo)", "ωB97M-V": 407.4, "PBE0-D3(BJ)": 377.0, "r²SCAN-D4": 377.9, "ωB97M(2)": 393.7, "CCSD(T)": 412.9}, {"member": "MgCp(OSiMe3) (X = OSiMe3, trimethylsiloxo)", "ωB97M-V": 488.9, "PBE0-D3(BJ)": 458.5, "r²SCAN-D4": 459.3, "ωB97M(2)": 476.7, "CCSD(T)": 496.1}, {"member": "MgCp(SH) (X = SH, sulfanyl)", "ωB97M-V": 365.4, "PBE0-D3(BJ)": 346.6, "r²SCAN-D4": 346.0, "ωB97M(2)": 346.3, "CCSD(T)": 353.3}, {"member": "MgCp(SMe) (X = SMe, methanethiolato)", "ωB97M-V": 324.4, "PBE0-D3(BJ)": 304.5, "r²SCAN-D4": 301.8, "ωB97M(2)": 306.9, "CCSD(T)": 315.6}], "agreement": {"margin": 4.0, "all methods": {"on_each_member's_sign": {"agree": 34, "disagree": 0}, "on_each_pair's_order": {"agree": 527, "disagree": 10, "too_close_to_tell": 24}}, "PBE0-D3(BJ) against ωB97M-V": {"on_each_member's_sign": {"agree": 34, "disagree": 0}, "on_each_pair's_order": {"agree": 539, "disagree": 3, "too_close_to_tell": 19}, "mean_difference": -25.2, "mean_absolute_difference_as_percent_of_the_mean_size": 7.3, "mean_absolute_difference_in_changes_between_members_as_percent_of_their_mean_size": 6.3}, "r²SCAN-D4 against ωB97M-V": {"on_each_member's_sign": {"agree": 34, "disagree": 0}, "on_each_pair's_order": {"agree": 534, "disagree": 5, "too_close_to_tell": 22}, "mean_difference": -30.0, "mean_absolute_difference_as_percent_of_the_mean_size": 8.6, "mean_absolute_difference_in_changes_between_members_as_percent_of_their_mean_size": 11.7}, "ωB97M(2) against ωB97M-V": {"on_each_member's_sign": {"agree": 34, "disagree": 0}, "on_each_pair's_order": {"agree": 543, "disagree": 0, "too_close_to_tell": 18}, "mean_difference": -15.2, "mean_absolute_difference_as_percent_of_the_mean_size": 4.4, "mean_absolute_difference_in_changes_between_members_as_percent_of_their_mean_size": 3.8}, "CCSD(T) against ωB97M-V": {"on_each_member's_sign": {"agree": 34, "disagree": 0}, "on_each_pair's_order": {"agree": 536, "disagree": 2, "too_close_to_tell": 23}, "mean_difference": -4.99, "mean_absolute_difference_as_percent_of_the_mean_size": 1.9, "mean_absolute_difference_in_changes_between_members_as_percent_of_their_mean_size": 7.4}}}, {"quantity": "the length of the bond that breaks, in Å", "methods_and_checks": ["Relaxed in PBE0-D3(BJ), in the DFT code. On 33 measured gas-phase bond lengths, PBE0-D3(BJ) is off by a mean of 0.009 Å (0.5%), and passes the marks that were set beforehand."], "members": [{"member": "MgCpH (X = H)", "PBE0-D3(BJ)": 1.696}, {"member": "MgCpMe (X = Me)", "PBE0-D3(BJ)": 2.077}, {"member": "MgCpEt (X = Et)", "PBE0-D3(BJ)": 2.092}, {"member": "MgCp(nPr) (X = nPr, propyl)", "PBE0-D3(BJ)": 2.096}, {"member": "MgCp(iPr) (X = iPr, isopropyl)", "PBE0-D3(BJ)": 2.104}, {"member": "MgCp(iBu) (X = iBu, isobutyl)", "PBE0-D3(BJ)": 2.098}, {"member": "MgCp(tBu) (X = tBu, tert-butyl)", "PBE0-D3(BJ)": 2.115}, {"member": "MgCp(CF3) (X = CF3, trifluoromethyl)", "PBE0-D3(BJ)": 2.139}, {"member": "MgCp(vinyl) (X = vinyl, vinyl)", "PBE0-D3(BJ)": 2.067}, {"member": "MgCpPh (X = Ph)", "PBE0-D3(BJ)": 2.076}, {"member": "MgCp(SiH3) (X = SiH3, silyl)", "PBE0-D3(BJ)": 2.556}, {"member": "MgCp(SiMe3) (X = SiMe3, trimethylsilyl)", "PBE0-D3(BJ)": 2.581}, {"member": "MgCpF (X = F)", "PBE0-D3(BJ)": 1.758}, {"member": "MgCpCl (X = Cl)", "PBE0-D3(BJ)": 2.189}, {"member": "MgCpBr (X = Br)", "PBE0-D3(BJ)": 2.336}, {"member": "MgCpI (X = I)", "PBE0-D3(BJ)": 2.549}, {"member": "MgCp(NCO) (X = NCO, isocyanato)", "PBE0-D3(BJ)": 1.881}, {"member": "MgCp(NH2) (X = NH2, amido)", "PBE0-D3(BJ)": 1.889}, {"member": "MgCp(NHMe) (X = NHMe, methylamido)", "PBE0-D3(BJ)": 1.892}, {"member": "MgCp(NHtBu) (X = NHtBu, tert-butylamido)", "PBE0-D3(BJ)": 1.898}, {"member": "MgCp(NMe2) (X = NMe2, dimethylamido)", "PBE0-D3(BJ)": 1.897}, {"member": "MgCp(NEtMe) (X = NEtMe, ethylmethylamido)", "PBE0-D3(BJ)": 1.904}, {"member": "MgCp(NEt2) (X = NEt2, diethylamido)", "PBE0-D3(BJ)": 1.91}, {"member": "MgCp(NiPr2) (X = NiPr2, diisopropylamido)", "PBE0-D3(BJ)": 1.916}, {"member": "MgCp(hmds) (X = hmds, bis(trimethylsilyl)amido)", "PBE0-D3(BJ)": 1.924}, {"member": "MgCp(OH) (X = OH, hydroxo)", "PBE0-D3(BJ)": 1.79}, {"member": "MgCp(OMe) (X = OMe, methoxo)", "PBE0-D3(BJ)": 1.764}, {"member": "MgCp(OEt) (X = OEt, ethoxo)", "PBE0-D3(BJ)": 1.768}, {"member": "MgCp(OiPr) (X = OiPr, isopropoxo)", "PBE0-D3(BJ)": 1.77}, {"member": "MgCp(OtBu) (X = OtBu, tert-butoxo)", "PBE0-D3(BJ)": 1.766}, {"member": "MgCp(OSiMe3) (X = OSiMe3, trimethylsiloxo)", "PBE0-D3(BJ)": 1.79}, {"member": "MgCp(SH) (X = SH, sulfanyl)", "PBE0-D3(BJ)": 2.295}, {"member": "MgCp(SMe) (X = SMe, methanethiolato)", "PBE0-D3(BJ)": 2.292}]}]}